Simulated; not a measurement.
{"formula": "C18H21N", "space_group": "P-1", "property": "refractive index and optical absorption", "method": {"name": "r²SCAN+rVV10 by independent particles, moved to HSE06's gap, without excitons, local fields, phonons or spin–orbit coupling", "program": "dft", "known_error": "In our tests on three crystals of molecules or rare-gas atoms the refractive index was 6 to 9% too high, partly because their relaxed cells are denser than the measured ones."}, "notes": ["Local fields, which are strong in a molecule or a molecular ion, would lower the index most along its bonds, and can halve the birefringence.", "The onsets rest on HSE06's gap, which is too narrow in such crystals, and leave out excitons, which lower a real edge and so take back much of that error, or reverse it. In our two tests, that gap lay 0.3 and 0.4 eV above the measured edge of absorption.", "Coordinates of k are in the reciprocal axes of the conventional cell.", "The remaining notes are on the crystal's structure and ground state.", "In a crystal of molecules, the gap in r²SCAN+rVV10 was typically 35 to 45% narrower than by G₀W₀ in our tests."], "structure": {"cell": {"a": 7.198, "b": 9.683, "c": 10.53, "alpha": 113.4, "beta": 99.17, "gamma": 94.8}, "sites": [["C", "2i", 0.0168, 0.1855, 0.3837], ["C", "2i", 0.1509, 0.6462, 0.789], ["C", "2i", 0.1696, 0.912, 0.9207], ["C", "2i", 0.188, 0.8587, 0.6783], ["C", "2i", 0.184, 0.6795, 0.9492], ["C", "2i", 0.232, 0.0315, 0.773], ["C", "2i", 0.2314, 0.0602, 0.9148], ["C", "2i", 0.2286, 0.8568, 0.0354], ["C", "2i", 0.2337, 0.798, 0.7939], ["C", "2i", 0.2481, 0.8416, 0.4335], ["C", "2i", 0.2391, 0.6928, 0.3013], ["C", "2i", 0.2723, 0.1498, 0.7343], ["C", "2i", 0.2747, 0.2082, 0.0188], ["C", "2i", 0.3128, 0.2987, 0.8395], ["C", "2i", 0.2995, 0.6299, 0.5003], ["C", "2i", 0.3061, 0.8035, 0.563], ["C", "2i", 0.3148, 0.3277, 0.9801], ["C", "2i", 0.3517, 0.5941, 0.3572], ["H", "2i", 0.0125, 0.8914, 0.8936], ["H", "2i", -0.0017, 0.6194, 0.7417], ["H", "2i", 0.0593, 0.6303, 0.973], ["H", "2i", 0.1111, 0.8827, 0.4312], ["H", "2i", 0.0908, 0.6364, 0.2553], ["H", "2i", 0.1511, 0.8957, 0.1211], ["H", "2i", 0.1544, 0.5723, 0.4849], ["H", "2i", 0.2164, 0.5504, 0.7283], ["H", "2i", 0.2728, 0.1298, 0.6255], ["H", "2i", 0.2765, 0.2308, 0.1286], ["H", "2i", 0.3039, 0.6287, 0.9781], ["H", "2i", 0.296, 0.7138, 0.2195], ["H", "2i", 0.3182, 0.4725, 0.2872], ["H", "2i", 0.344, 0.3926, 0.8107], ["H", "2i", 0.3528, 0.9323, 0.4371], ["H", "2i", 0.3471, 0.4442, 0.0602], ["H", "2i", 0.381, 0.8937, 0.0818], ["H", "2i", 0.3902, 0.8134, 0.8207], ["H", "2i", 0.3949, 0.5936, 0.5683], ["H", "2i", 0.4535, 0.8578, 0.6164], ["H", "2i", 0.5051, 0.6304, 0.3739], ["N", "2i", 0.1792, 0.2221, 0.4288]], "relaxed_in": "r²SCAN+rVV10", "starting_structure": "a measured one from the Crystallography Open Database"}, "values": {"refractive_index_at_long_wavelengths": 1.71, "electronic_permittivity": 2.92, "refractive_index_at_589_nm": 1.74, "refractive_index_at_589_nm_by_polarisation": {"at 17° from a": 1.66, "along c": 1.76, "at 32° from b": 1.79}, "birefringence_at_long_wavelengths": 0.114, "birefringence_at_589_nm": 0.13, "abbe_number": 37, "onset_of_direct_absorption_at_1_per_μm_eV": 5.34, "onset_above_band_gap_eV": 0.05, "onset_of_direct_absorption_at_10_per_μm_eV": 5.35, "direct_absorption_at_589_nm_per_μm": 0, "efficiency_of_an_ideal_solar_cell_0.5_μm_thick_by_direct_absorption_percent": 0.0}, "ground_state": {"method": "r²SCAN+rVV10", "program": "dft", "energy_above_hull_meV_per_atom": 136, "magnetic_order": "none"}, "notes_on_the_results": {"notes": ["Every transition is moved up by 0.81 eV, which makes the least direct gap 5.34 eV, as in HSE06. The band gap in HSE06 is 5.30 eV, and without phonons nothing is absorbed between the two.", "The transition across r²SCAN+rVV10's least direct gap, at the zone-boundary point k = (0, 0, 0.5), is allowed: its Kane energy 2|p|²/m is 1.47 eV, as a mean over polarisations.", "Some polarisation reaches 1 per μm at 5.34 eV, and at 5.64 eV all of them do, a spread of 0.29 eV. The first polarisation lies at 32° from b and the last at 15° from a, 83° apart.", "Up to 12 eV, the mean ε₂, smoothed by 0.1 eV, has peaks of 3.8 at 6.0 eV and 0.75 at 7.2 eV.", "The remaining notes are on the crystal's structure and ground state.", "Its volume ends 8% smaller than in the measured structure from which it began. The calculation leaves out thermal and zero-point expansion."]}, "run_times": {"this_property": ["HSE06 single point with band energies (80 atoms, 12 k-points, bands at 6 k-points): 20 s on 32 vCPUs (AMD EPYC).", "r²SCAN+rVV10 single point with independent-particle optics (80 atoms, 36 k-points, 271 bands, k·p interpolation between the k-points): 97 s on 16 vCPUs (Intel Xeon).", "r²SCAN+rVV10 single point with independent-particle optics (80 atoms, 36 k-points, 1 k-point for the optics, 121 empty bands): 32 s on 16 vCPUs (AMD EPYC).", "Together these used 45 vCPU-minutes."]}}